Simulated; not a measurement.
{"formula": "WO3", "space_group": "Pbcn", "property": "elastic stiffness", "method": {"name": "r²SCAN, from the stresses under small strains with the atoms relaxed, at 0 K", "program": "dft", "known_error": "In our tests of r²SCAN on semiconductors and insulators without moments, the bulk modulus was typically 6% from the measured one (167 crystals), and the shear modulus 4%, mostly too high (57)."}, "notes": ["The values leave out spin–orbit coupling.", "The remaining notes are on the crystal's structure and ground state.", "A measured crystal that otherwise matches it is reported with a distortion to a lower symmetry, which the calculated one lacks.", "The gap in r²SCAN is typically 20 to 30% too narrow, by our tests."], "caution": "Some of these results are doubtful; see the notes after them.", "structure": {"cell": {"a": 7.338, "b": 7.769, "c": 7.58}, "sites": [["W", "8d", 0.2482, 0.2181, 0.0279], ["O", "8d", 0.0004, 0.2206, 0.9655], ["O", "8d", 0.2144, 0.2424, 0.2594], ["O", "8d", 0.2181, 0.4948, 0.0122]], "relaxed_in": "r²SCAN", "starting_structure": "a calculated one from the Materials Project"}, "values": {"bulk_modulus_GPa": null, "shear_modulus_GPa": null, "young_modulus_GPa": null, "poisson_ratio": null, "elastically_stable": null, "elastic_constants_GPa": null, "density_g_per_cm3": 7.13}, "measured": ["Measured: density 7160 kg/m³ (orthorhombic, 298 K).", "Measured: density 7.16 g/cm³ (rhombic)."], "ground_state": {"method": "r²SCAN", "program": "dft", "energy_above_hull_meV_per_atom": 0, "magnetic_order": "none"}, "notes_on_the_results": {"notes": ["A strain of about 1% moves atoms by up to 0.19 Å, too far for the stresses to be taken as linear in it, so there are no reliable elastic constants. The crystal is very soft along that motion, or unstable. Atoms of the site O3, counting that element's sites in the structure's order, move furthest, one of them roughly along c, under the strain ε₃ = −1%, ε₆ = +1.5% (x along a and y in the plane of a and b).", "A linear fit to the stresses all the same gives, in GPa, C₁₁ = 153, C₁₂ = −7.5, C₁₃ = −5.4, C₂₂ = 111, C₂₃ = 42.7, C₃₃ = 97.0, C₄₄ = 51.3, C₅₅ = 73.3, C₆₆ = 22.2 (atoms relaxed under strains of about 1%, x along a and y in the plane of a and b). Hill's mean of those gives a bulk modulus of 46.7 GPa and a shear modulus of 45.9 GPa. These numbers may be far off, and don't count as results."]}, "run_times": {"this_property": ["r²SCAN relaxation in a fixed cell for the elastic constants, 6 runs (32 atoms, 54 k-points): from 17 s (5 steps) to 33 s (7 steps) on 16 vCPUs (AMD EPYC), summing to 2.7 min."]}}